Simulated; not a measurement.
{"formula": "HfO2", "space_group": "Pbca", "property": "large polarons", "method": {"name": "r²SCAN, by Fröhlich's model and Feynman's solution of it, from the band masses, the Born charges and the vibrations at Γ", "program": "dft", "known_error": "In our tests on six simple semiconductors and halides, the electrons' coupling lay within 20% of the value that follows from measurements in five (listed by Devreese, arXiv:cond-mat/0004497) and was half of it in CuCl (whose measured phonon we took from memory), and holes, edges of d or f bands and compounds of Pb, Bi or Po weren't tested."}, "notes": ["Spin–orbit coupling is left out. Where an edge is made of the levels of Hf, other than s levels, it can change that carrier's mass severalfold, and the other values change with the mass.", "Masses are in electron masses, at the polar phonons' energy from each band edge, and α is the Fröhlich coupling. The model leaves out short-range forces, which can trap a carrier whatever its α.", "The remaining notes are on the crystal's structure and ground state.", "A crystal with this formula and space group has been made, but this one began from another, predicted structure, and needn't have the same arrangement of atoms.", "The gap in r²SCAN is typically 20 to 30% too narrow, by our tests."], "values": {"electron_frohlich_coupling": 2.68, "electron_polaron_binding_meV": 223, "electron_polaron_mass_m_e": 2.7, "hole_frohlich_coupling": null, "hole_polaron_binding_meV": null, "hole_polaron_mass_m_e": null, "mean_longitudinal_polar_phonon_meV": 80}, "structure": {"cell": {"a": 5.162, "b": 5.293, "c": 10.143}, "sites": [["Hf", "8c", 0.041, 0.1575, 0.138], ["O", "8c", 0.1716, 0.6642, 0.5329], ["O", "8c", 0.2471, 0.5878, 0.7761]], "relaxed_in": "r²SCAN", "starting_structure": "a calculated one from the Materials Project"}, "ground_state": {"method": "r²SCAN", "program": "dft", "energy_above_hull_meV_per_atom": 10, "magnetic_order": "none"}, "notes_on_the_results": {"notes": ["ε∞ is 4.56 and ε₀ is 18.1, and 1/ε∞ − 1/ε₀, as a mean over directions, is 0.164. The longitudinal polar modes that screen most lie between 59 and 97 meV.", "Electrons, at Γ: the conductivity mass is 1.5, and α uses ⟨√m⟩² = 1.6. Summed over the polar modes, α is 2.68, and with a mean phonon of 80 meV the length √(ħ/2mω) is 5.5 Å. That is only a few atomic spacings, so the model's values are rough, and the carrier may well trap itself and hop. The polaron is bound by 223 meV, and its mass is 2.7.", "Holes, at Γ: their bands are flat in some direction, so they have no mass, and the model doesn't apply.", "The remaining notes are on the crystal's structure and ground state.", "The crystal lies 10 meV per atom above another structure of this formula, a measured one (COD 1528988) in space group P2_1/c."]}, "run_times": {"this_property": ["r²SCAN DFPT Γ-point phonons, permittivity and Born charges with their ground state (24 atoms, 36 k-points, further k-points of its own for the field's response): 1.9 min on 16 vCPUs (AMD EPYC).", "r²SCAN single point with band energies (24 atoms, 36 k-points, bands at 56 k-points): 19 s on 16 vCPUs (AMD EPYC).", "Together these used 35 vCPU-minutes."]}}